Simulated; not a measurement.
{"formula": "BaScGe", "space_group": "P4/nmm", "property": "magnetic ground state among collinear orders", "method": {"name": "r²SCAN", "program": "dft", "known_error": "On metals with no moment on V to Ni or in an f shell in our tests, it told rightly whether a magnet has a net moment or is an antiferromagnet in 4 of 7, gave moments to 7 of 18 that have no magnetic order, and made weak magnets' moments several times too large. Its competing phases and elements may have used any of our builds. Put on one zero, their energies agreed within 0.13 meV per atom in nine of ten, but about one magnetic run in fifty ended in another state."}, "notes": ["The moments are spins alone, and a site's is that within a sphere whose radius is about 0.4 of its atom's shortest bond.", "The polarisation is averaged over about 0.1 eV.", "r²SCAN can give a metal moments that are too large, or that the real one lacks, and can choose the wrong order."], "caution": "Some of these results are doubtful; see the notes after them.", "structure": {"origin_choice": 2, "cell": {"a": 4.827, "c": 7.65}, "sites": [["Ba", "2c", 0.25, 0.25, 0.3575], ["Sc", "2a", 0.75, 0.25, 0], ["Ge", "2c", 0.25, 0.25, 0.8151]], "relaxed_in": "r²SCAN", "starting_structure": "a calculated one from the Alexandria database"}, "values": {"magnetic_order": "ferromagnetic", "kind_of_order_is_decided_in_this_method": true, "net_moment_μB_per_formula_unit": 0.84, "magnetisation_T": 0.11, "site_moments_μB": {"Ba": 0.12, "Sc": 0.33, "Ge": -0.05}, "spin_polarisation_at_fermi_level_percent": 24, "list_of_orders": [{"order": "parallel spins", "energy_meV_per_magnetic_atom": 0}, {"order": "spins opposed in none of the Sc–Sc pairs at 3.41 Å and half at 7.65 Å", "energy_meV_per_magnetic_atom": 9.0}, {"order": "spins opposed in none of the Sc–Sc pairs at 3.41 Å and all at 7.65 Å", "energy_meV_per_magnetic_atom": 19.2}, {"order": "spins opposed in half of the Sc–Sc pairs at 3.41 Å and none at 7.65 Å (0.2 μB on Sc)", "energy_meV_per_magnetic_atom": 38}]}, "ground_state": {"method": "r²SCAN", "program": "dft", "energy_above_hull_meV_per_atom": 40}, "notes_on_the_results": {"notes": ["By their coarse meshes of k-points, the list's energies can be several meV off.", "This is the lowest state found from ten collinear starts. The list's distances and energies, per Sc, are from rougher runs with fewer k-points, on the structure relaxed from parallel spins. With the full k-points, and relaxed only where that promised a gain, the best other state of short period (spins opposed in none of the pairs at 3.41 Å and all at 7.65 Å) lies 20 meV per Sc higher. An order that turns over less often, as with two layers up and two down, or unevenly, as with one spin in four, lies closer to parallel spins, at +11.1 meV per Sc with the full k-points, but isn't counted as the best other state. The list leaves out further states, from +38 up."]}}